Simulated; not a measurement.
{"material": "amorphous Si₅₀Ca₂₉B₂₁ oxide", "nominal_atomic_percent": {"B": 8.06, "Ca": 11.13, "O": 61.61, "Si": 19.19}, "how_its_cells_were_made": "The learned potential PET-MAD-S 1.6 cooled 6 melts of about 99 atoms (starting temperature 3700 to 4400 K) at 100 to 120 K/ps, with its pressure corrected to DFT's, to 45% of their starting temperature, and then to 300 K in a few ps. VASP, in r²SCAN+rVV10 without spin, then relaxed each glass's atoms and volume at 0 K. Springs kept the hot anions from pairing. So fast a quench leaves more disorder than a real glass has, and the composition may really crystallise or unmix.", "cell": "Number 3 of 6. One cell's values scatter about the glass's.", "atoms_in_the_cell": {"B": 8, "Ca": 11, "O": 61, "Si": 19}, "structure": {"method": "A learned potential's quench, last relaxed in r²SCAN+rVV10 by our DFT code.", "cubic_cell_side_angstrom": 10.944, "positions_angstrom": {"B": [[1.78, 6.78, 4.92], [2.06, 2.62, 3.42], [4.6, 6.11, 1.38], [10.07, 7.46, 0.92], [7.9, 1.49, 1.44], [1.42, 5.3, 10.32], [6.43, 2.42, 9.82], [3.32, 6.67, 7.0]], "Ca": [[8.22, 3.94, 3.53], [5.36, 3.53, 1.3], [7.98, 8.79, 9.13], [5.45, 5.66, 9.08], [7.71, 6.48, 0.52], [0.24, 5.4, 2.65], [0.14, 2.44, 5.59], [2.22, 8.77, 2.68], [10.35, 10.34, 0.27], [3.81, 4.99, 4.23], [1.36, 9.46, 6.17]], "O": [[7.61, 1.93, 9.34], [8.99, 7.88, 4.11], [9.21, 1.33, 0.9], [3.04, 9.86, 4.46], [0.61, 7.03, 5.65], [2.96, 6.62, 5.61], [4.29, 7.48, 1.48], [1.63, 6.63, 10.12], [10.82, 8.0, 2.05], [4.25, 3.07, 5.81], [6.39, 8.38, 10.76], [5.5, 1.49, 10.4], [4.06, 9.71, 0.37], [9.74, 10.34, 8.96], [4.72, 6.92, 7.08], [8.47, 0.35, 6.83], [8.58, 4.09, 7.96], [4.26, 2.16, 8.28], [4.61, 1.15, 4.07], [2.55, 2.63, 2.11], [0.42, 9.3, 4.17], [5.75, 3.56, 3.78], [7.42, 2.71, 1.63], [3.05, 5.33, 7.66], [9.93, 5.08, 4.67], [4.05, 7.56, 9.81], [1.57, 4.71, 0.62], [6.88, 5.71, 6.88], [10.0, 1.98, 8.25], [2.93, 0.6, 9.91], [3.19, 0.73, 6.28], [1.95, 9.18, 9.72], [9.01, 2.09, 4.83], [9.31, 10.0, 2.6], [6.09, 3.69, 9.85], [1.99, 1.39, 4.08], [5.52, 5.73, 0.44], [4.01, 5.18, 2.13], [7.55, 10.81, 4.39], [9.99, 6.14, 0.85], [6.57, 1.84, 5.75], [9.45, 3.52, 10.39], [7.8, 6.35, 9.21], [0.64, 2.26, 0.32], [1.19, 4.44, 9.28], [1.7, 3.73, 4.05], [10.1, 3.53, 2.14], [1.88, 6.68, 3.6], [1.58, 10.35, 1.05], [9.44, 6.41, 7.06], [6.92, 8.38, 7.27], [2.02, 2.9, 7.25], [2.48, 7.67, 7.7], [7.5, 6.11, 2.79], [0.17, 0.28, 6.71], [3.3, 2.99, 10.67], [7.22, 0.32, 1.77], [6.35, 7.27, 4.87], [9.37, 8.32, 0.14], [0.47, 4.72, 6.75], [6.96, 8.78, 2.8]], "Si": [[1.97, 3.1, 0.68], [2.51, 7.73, 9.31], [4.86, 8.31, 0.15], [2.61, 10.23, 10.8], [9.86, 0.4, 7.72], [7.98, 1.04, 5.45], [8.9, 2.9, 9.0], [10.05, 2.76, 0.76], [10.13, 8.79, 3.34], [4.01, 1.77, 9.83], [3.44, 2.19, 6.92], [1.7, 4.43, 7.74], [8.22, 5.66, 7.83], [6.23, 7.22, 6.5], [7.44, 7.45, 3.66], [7.7, 10.22, 2.9], [5.4, 2.39, 4.79], [10.48, 5.83, 5.96], [3.25, 0.46, 4.64]]}}, "density": {"method": "The volume that VASP's r²SCAN+rVV10 gave after the learned potential's quench.", "known_error": "It was 4% from the measured density (root mean square) in 45 oxide glasses and dense films.", "g_per_cm3": 2.58}, "thermal_conductivity": {"method": "Calculated by the harmonic theory of Allen and Feldman, in r²SCAN+rVV10 without spin, by our plane-wave PAW DFT code. That relaxed the cell's atoms again at its volume, to 0.003 eV/Å, and found its force constants by perturbation theory, at 500 eV and Γ. They were interpolated to 4×4×4 wavevectors, with the long-ranged forces of the Born charges. A mode's diffusivity sums its couplings to the others by the heat flux, and we gave that sum's delta function a Gaussian's standard deviation of 1.4 meV, which is four spacings of the lower half of the modes. The modes have Bose–Einstein statistics, and the structure is frozen at every temperature. Anharmonicity, the long free paths of sound waves, any electrons' heat and a film's interfaces are left out.", "known_error": "It usually reads low, and it failed its check on films. For about 55 bulk oxide glasses at room temperature, it gave a median 0.8 of the measured value, and 0.65 to 1.1 for eight in ten. About a quarter of those were measured as diffusivities, which we multiplied by our own heat capacities. For 19 oxide and nitride films the median was 0.8 too, but that range was 0.5 to 1.6, and it predicted the changes between one laboratory's films no better than assuming none. In–Zn and In–Ga–Zn oxides read 0.45 to 0.75, and no oxide of Hf or Zr could be checked. Other temperatures are nearly unchecked, and the cold values can be much lower still, as Si₃N₄'s was at 100 K.", "at_300_k_w_per_m_k": 0.764, "along_x_y_and_z_at_300_k_w_per_m_k": [0.742, 0.713, 0.836], "by_temperature_w_per_m_k": {"100 K": 0.415, "150 K": 0.557, "200 K": 0.65, "250 K": 0.715, "300 K": 0.764, "400 K": 0.83, "500 K": 0.873, "600 K": 0.901}}, "dielectric_response": {"method": "Perturbation theory in r²SCAN+rVV10 by our DFT code, on a shifted 2×2×2 mesh, with the ions' part from the harmonic modes at Γ. One soft mode can dominate that part in a cell.", "known_error": "These weren't themselves checked against measurements. In 356 oxide cells both constants were a median 2% above those of a method in VASP, whose static constant erred by about 25% against measured oxides. That one was 1.6 to 1.8 times too high for five of nine films with much La or Zr, and only 0.4 to 0.6 of the four highest measured constants, those of Nb₂O₅, SrTa₂O₆, LaLuO₃ and a bismuth borate.", "electronic_dielectric_constant": 2.48, "static_dielectric_constant": 6.28, "mean_born_charges_e": {"B": 2.11, "Ca": 2.35, "O": -1.68, "Si": 3.14}}, "run_times": ["r²SCAN+rVV10 relaxation, perturbation theory with a field and Allen–Feldman sums in our DFT code (99 atoms): 390 s on 16 vCPUs (AMD EPYC)."]}